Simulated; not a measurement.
{"material": "amorphous Hf₅₂La₃₉Mg₉ oxynitride with 35% N", "family": "amorphous high-κ oxides", "design": {"base": "Hf", "second": "Mg", "second_percent": 9, "third": "La", "third_percent": 39, "fourth": null, "fourth_percent": 0, "nitrogen": 35}, "nominal_atomic_percent": {"Hf": 21.14, "La": 15.86, "Mg": 3.66, "N": 20.77, "O": 38.57}, "method": "One cell of this glass, which learned potentials quenched from the melt and DFT then relaxed. One cell's values scatter about the glass's. Springs kept the hot anions from pairing. So fast a quench leaves more disorder than a real glass has, and the composition may really crystallise or unmix. VASP then calculated the cells in r²SCAN+rVV10 at one k-point, without spin. A cell counts as relaxed if no force is over 0.15 eV/Å. A learned potential proposes how the ions follow a strain or a field, and directions in which it slides are pinned. That can leave one cell's modulus a fifth too high. The moduli are Voigt's averages, an upper bound. Neighbours are counted within 1.32 times the cation's usual distance to its three nearest anions, and their means are over the cations. The mean bond length averages each kind of bond's median. The formation energy is from the elements' crystals and molecules, whose runs had their own cutoff and k-meshes, with no correction. The electrons' responses are plain r²SCAN's. The spectrum is of independent electrons on a finer mesh, with the empty bands raised by HSE06's shift. Tauc's line is fitted where α is 30,000 to 200,000 per cm, and no gap is given where it ends well below the cells' lowest transitions. The index is at 633 nm, from ε∞ in a finite field, with that spectrum's dispersion.", "check_against_measurements": {"summary": "Against measurements on dense films and bulk glasses of oxides and oxynitrides, this method's mean error, and its root-mean-square error in a change, were: density 1% low and 5% (45 cases); Young's modulus 18% low and 21% (29 cases); index 1% high and 3% (34 cases); dielectric constant κ 3% low and 37% (76 cases); Tauc gap 13% low and 23% (31 cases, and 1 with no value). Over amorphous materials of all sorts, they were 1% high and 2% for 50 bond lengths, and 1% high and 13% for 53 coordination numbers. No formation energy or thermal conductivity was compared.", "properties": {"density": {"bar": "met", "least_change_taken_as_resolved": "12%"}, "Young's modulus": {"bar": "missed, with an error in a change of 21% (23% among films), against a bar of 11% and 64% for predicting no change", "least_change_taken_as_resolved": "26%"}, "refractive index": {"bar": "missed, with an error in a change of 4.1% among films, against a bar of 3.5% and 19% for predicting no change", "least_change_taken_as_resolved": "7%"}, "dielectric constant κ": {"bar": "missed, with an error in a change of 37% (45% among films), against a bar of 15% and 90% for predicting no change", "least_change_taken_as_resolved": "57%"}, "Tauc gap": {"bar": "missed, with an error in a change of 23%, against a bar of 9% and 39% for predicting no change", "least_change_taken_as_resolved": "26%"}, "mean bond length": {"bar": "missed, with an error in a change of 2.7% among films, against a bar of 2% and 22% for predicting no change", "least_change_taken_as_resolved": "4%"}, "mean coordination number": {"bar": "missed, with an error in a change of 13% (15% among films), against a bar of 10% and 69% for predicting no change", "least_change_taken_as_resolved": "17%"}}}, "known_limit": "In the comparison with measurements, five of nine films with much La or Zr had a calculated κ of 1.6 to 1.8 times the measured one, though two of LaLuO₃ had a third too little. So a rise in κ that comes from adding either may not be real.", "atoms_in_the_cell": {"Hf": 20, "La": 16, "Mg": 4, "N": 20, "O": 38}, "density_g_per_cm3": 7.645, "youngs_modulus_gpa": 113.612, "mean_coordination": 5.825, "mean_bond_length_angstrom": 2.302, "formation_energy_ev_per_atom": -2.916, "static_dielectric_constant": 20.194, "refractive_index": 2.269, "tauc_gap_ev": 3.524, "bulk_modulus_gpa": 92.063, "shear_modulus_gpa": 43.888, "electronic_dielectric_constant": 4.885, "hse06_gap_between_levels_at_gamma_ev": 3.475, "failures": [], "structure_from_the_learned_potential": {"cubic_cell_side_angstrom": 11.39, "positions_angstrom": {"Hf": [[5.807, 2.612, 1.28], [5.911, 6.374, 6.868], [7.352, 7.902, 1.17], [0.912, 6.736, 2.873], [4.377, 3.253, 6.601], [10.642, 3.13, 4.004], [9.087, 4.895, 1.876], [1.078, 3.855, 1.33], [0.116, 8.512, 5.609], [8.923, 7.122, 4.229], [1.356, 10.72, 8.407], [3.146, 3.203, 3.289], [4.322, 11.188, 9.768], [3.116, 9.661, 2.669], [9.672, 10.33, 10.912], [8.491, 1.389, 2.301], [9.991, 0.828, 5.926], [10.473, 8.002, 8.439], [5.668, 0.593, 4.232], [5.371, 7.965, 9.757]], "La": [[1.634, 0.593, 4.719], [10.199, 10.038, 2.928], [1.908, 8.646, 11.153], [1.413, 0.63, 0.755], [6.841, 3.998, 4.413], [4.172, 9.65, 6.641], [3.68, 6.546, 4.463], [9.768, 5.009, 6.93], [9.587, 2.425, 10.918], [0.783, 2.732, 8.05], [2.512, 6.335, 8.28], [11.019, 5.346, 10.262], [7.935, 9.331, 6.609], [3.643, 2.978, 10.054], [4.052, 5.792, 0.895], [7.113, 4.979, 9.692]], "Mg": [[6.243, 8.834, 3.974], [6.443, 1.293, 7.392], [5.559, 10.766, 0.985], [9.288, 0.062, 8.493]], "N": [[4.999, 4.922, 5.696], [9.891, 0.367, 1.153], [7.752, 3.194, 1.684], [11.207, 2.516, 5.871], [6.479, 6.929, 11.042], [1.32, 10.527, 2.763], [7.876, 6.452, 2.483], [2.207, 4.955, 2.901], [0.816, 8.806, 7.533], [9.815, 7.586, 6.312], [9.209, 1.631, 4.159], [5.879, 2.106, 5.539], [9.3, 9.513, 8.944], [10.855, 10.523, 5.258], [9.521, 4.871, 4.194], [2.493, 0.842, 9.556], [5.042, 3.733, 2.787], [6.526, 0.747, 2.346], [10.697, 7.824, 3.536], [2.449, 7.753, 1.985]], "O": [[5.606, 9.764, 10.629], [4.165, 8.792, 4.256], [2.979, 2.63, 5.225], [3.882, 7.284, 6.667], [2.192, 4.901, 11.238], [2.884, 2.616, 1.267], [9.99, 3.371, 8.823], [1.509, 7.133, 4.862], [3.186, 9.569, 9.083], [2.382, 11.186, 6.761], [8.634, 0.532, 10.173], [3.805, 0.176, 3.717], [0.317, 10.407, 10.527], [9.4, 6.308, 8.91], [6.152, 8.324, 7.844], [6.817, 7.3, 5.247], [5.949, 9.036, 2.031], [0.399, 7.431, 9.958], [5.417, 2.764, 8.316], [0.525, 2.762, 11.029], [3.443, 10.457, 0.827], [7.448, 5.119, 7.201], [8.961, 4.833, 11.259], [5.41, 4.043, 11.248], [11.222, 5.637, 1.436], [10.442, 3.242, 1.882], [5.102, 1.166, 11.197], [9.027, 8.928, 0.765], [5.285, 11.252, 8.067], [1.085, 2.392, 3.055], [11.095, 0.536, 7.931], [0.513, 5.226, 7.993], [8.267, 9.064, 4.011], [5.191, 5.991, 8.74], [8.261, 0.48, 6.958], [3.593, 7.233, 10.445], [6.144, 10.373, 5.286], [2.918, 3.902, 7.97]]}}, "structure_relaxed_by_dft": {"cubic_cell_side_angstrom": 11.376, "positions_angstrom": {"Hf": [[5.823, 2.598, 1.272], [5.881, 6.377, 6.868], [7.3, 7.913, 1.192], [0.918, 6.709, 2.876], [4.379, 3.261, 6.612], [10.626, 3.124, 3.99], [9.07, 4.894, 1.85], [1.085, 3.837, 1.334], [0.126, 8.484, 5.594], [8.897, 7.119, 4.228], [1.34, 10.687, 8.422], [3.153, 3.183, 3.308], [4.3, 11.148, 9.808], [3.135, 9.672, 2.643], [9.647, 10.321, 10.901], [8.544, 1.401, 2.258], [9.969, 0.821, 5.921], [10.455, 7.974, 8.419], [5.691, 0.622, 4.21], [5.37, 7.953, 9.758]], "La": [[1.63, 0.591, 4.707], [10.176, 10.036, 2.945], [1.909, 8.607, 11.159], [1.37, 0.624, 0.722], [6.843, 4.023, 4.409], [4.153, 9.662, 6.655], [3.684, 6.575, 4.444], [9.731, 4.995, 6.914], [9.578, 2.417, 10.85], [0.827, 2.72, 7.965], [2.473, 6.387, 8.267], [11.029, 5.314, 10.232], [7.902, 9.332, 6.624], [3.635, 2.974, 10.061], [4.052, 5.779, 0.909], [7.104, 4.968, 9.678]], "Mg": [[6.219, 8.854, 3.998], [6.427, 1.286, 7.396], [5.579, 10.762, 0.989], [9.272, 0.071, 8.491]], "N": [[4.96, 4.927, 5.681], [9.979, 0.372, 1.09], [7.757, 3.201, 1.681], [11.231, 2.468, 5.826], [6.462, 6.901, 11.051], [1.316, 10.507, 2.74], [7.849, 6.447, 2.474], [2.23, 4.95, 2.884], [0.84, 8.757, 7.509], [9.786, 7.581, 6.311], [9.215, 1.607, 4.134], [5.893, 2.125, 5.538], [9.291, 9.498, 8.911], [10.831, 10.503, 5.261], [9.488, 4.865, 4.2], [2.472, 0.824, 9.559], [5.059, 3.681, 2.795], [6.586, 0.731, 2.328], [10.681, 7.819, 3.531], [2.483, 7.729, 2.009]], "O": [[5.646, 9.742, 10.64], [4.12, 8.848, 4.279], [2.966, 2.623, 5.261], [3.884, 7.294, 6.661], [2.193, 4.893, 11.216], [2.876, 2.618, 1.276], [9.968, 3.351, 8.76], [1.485, 7.059, 4.864], [3.174, 9.533, 9.079], [2.357, 11.179, 6.761], [8.581, 0.525, 10.165], [3.825, 0.239, 3.664], [0.313, 10.363, 10.482], [9.378, 6.298, 8.904], [6.145, 8.32, 7.84], [6.765, 7.296, 5.233], [5.866, 9.022, 2.062], [0.442, 7.391, 9.911], [5.446, 2.785, 8.325], [0.515, 2.792, 11.006], [3.432, 10.429, 0.773], [7.417, 5.108, 7.178], [8.963, 4.801, 11.229], [5.414, 4.028, 11.24], [11.207, 5.612, 1.44], [10.405, 3.215, 1.887], [5.091, 1.148, 11.206], [8.964, 8.951, 0.781], [5.259, 11.249, 8.092], [1.096, 2.401, 3.05], [11.076, 0.534, 7.922], [0.511, 5.216, 7.951], [8.236, 9.052, 4.006], [5.187, 6.008, 8.745], [8.239, 0.465, 6.955], [3.599, 7.235, 10.461], [6.122, 10.395, 5.287], [2.931, 3.92, 7.981]]}}, "run_times": ["melt and quench on the learned potential PET-MAD-S 1.6 (with VASP's single points, to correct its pressure), 6 runs (98 to 103 atoms): 8,818 to 9,963 s each on 4 vCPUs (AMD EPYC).", "r²SCAN+rVV10 relaxation in VASP, 6 runs (98 to 103 atoms): 581 to 7,663 s each on 16 vCPUs (AMD EPYC, Intel Xeon).", "r²SCAN response to a field in VASP, 4 runs (98 to 103 atoms): 3,011 to 3,981 s each on 16 vCPUs (AMD EPYC).", "r²SCAN+rVV10 force constants in VASP, 4 runs (98 to 103 atoms): 699 to 2,504 s each on 16 vCPUs (AMD EPYC, Intel Xeon).", "r²SCAN+rVV10 elastic constants in VASP, 6 runs (98 to 103 atoms): 1,733 to 3,106 s each on 16 vCPUs (AMD EPYC, Intel Xeon).", "HSE06 levels in VASP, 4 runs (98 to 103 atoms): 375 to 647 s each on 16 vCPUs (AMD EPYC, Intel Xeon).", "r²SCAN optical spectrum in VASP, 4 runs (98 to 103 atoms): 1,042 to 1,491 s each on 16 vCPUs (AMD EPYC, Intel Xeon)."]}